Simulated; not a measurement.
{"formula": "LaP", "space_group": "Fm-3m", "property": "point defect", "of": {"defect": "interstitial H"}, "method": {"name": "r²SCAN+rVV10 supercell at one k-point, searched from several starting structures in PBEsol, corrected for its size, and set against HSE06's band edges", "program": "VASP 6.6.1, with our DFT code for the band edges and the permittivity, and pydefect 0.10.1 for the correction", "known_error": "Hydrogen's levels were 0.07 eV from measured ones on average in eight semiconductors; formation energies were 0.5 eV off for Schottky and Frenkel pairs, nearly all in halides, and a like calculation of neutral oxygen vacancies was 0.8 eV off; those tests had no host whose gap r²SCAN closes."}, "notes": ["H₂ is taken as no richer than at 1000 K and 1 bar, and all else is at 0 K."], "caution": "Some of these results are doubtful; see the notes after them.", "structure": {"cell": {"a": 6.05}, "sites": [["La", "4a", 0, 0, 0], ["P", "4b", 0.5, 0.5, 0.5]], "relaxed_in": "r²SCAN+rVV10", "starting_structure": "a measured one from the Crystallography Open Database"}, "values": {"host_band_gap_eV": 0.13, "stable_charges": [1, 0], "transition_levels": [{"charges": "+1/0", "above_valence_band_eV": 0.12, "below_conduction_band_eV": 0.0, "kind": "shallow donor"}], "formation_energy_with_fermi_level_at_valence_band_top_eV": {"+1": 0.55, "0": 0.67}, "formation_energy_with_fermi_level_in_mid_gap_eV": 0.61, "growth_for_these_energies": {"favours_the_defect": "most", "chemical_potentials_from_elements_at_0_K_eV": {"H": -0.71}, "in_equilibrium_with": ["H₂ gas at 1000 K and 1 bar"]}}, "ground_state": {"method": "r²SCAN+rVV10", "program": "our DFT code", "energy_above_hull_meV_per_atom": 0, "magnetic_order": "none"}, "notes_on_the_results": {"notes": ["Charges from +1 to −1 were calculated, in a supercell of 54 atoms whose images lie 12.8 Å apart. There, at one mean-value k-point, away from Γ, VASP relaxed ten defect structures with PBEsol, and then, with r²SCAN+rVV10, the best at each charge that the defect held. A relaxation stops, often at its first step in the second functional, once it is predicted to gain under 4 meV more in the first or 8 meV in the second, and that gain is counted. One that runs out of steps may have up to 50 meV left. The size correction (after Kumagai and Oba) uses a static permittivity of 58. Across a direct gap of only 0.32 eV that permittivity may be too large, and so the correction too small. It may also be unconverged.", "Aligned by the mean electrostatic potential, HSE06's valence-band top lies 0.11 eV below r²SCAN+rVV10's, and its conduction-band bottom 0.03 eV below r²SCAN+rVV10's, whose gap is 0.05 eV with the supercell's settings. Since its bands meet or nearly do, r²SCAN+rVV10's edges needn't be the same states as HSE06's, so whatever rests on them is rough. Unless it is said below, a deep level stays put while those edges move, so its depth changes by that edge's shift.", "The level (+1/0) is shallow: no deeper state of its electron was found by a search that began in PBEsol, and a hydrogen-like model with a calculated band mass of 0.16 free-electron masses binds it by under 0.01 eV.", "At a charge of +1, it has 1 P at 1.47 Å.", "Much of the conduction-band bottom lies on La, whose 4f levels r²SCAN+rVV10 misplaces, so the defect's levels are less sure than usual.", "With the Fermi level at the valence-band top, the formation energy is 1.77 eV at a charge of −1. By these runs that charge is never stable, and in a larger cell the defect may not keep it.", "With so narrow a gap in r²SCAN the bands are far from parabolic, so the band mass is rough, and so is a shallow level's depth. Only the nearest neighbours are listed, so longer bonds may be left out.", "The remaining notes are on the crystal's structure and ground state.", "The ground state's bands, in r²SCAN+rVV10, touch or overlap only slightly, and that functional can close a real gap."]}, "run_times": {"this_property": ["Our DFT code, r²SCAN single point, 2 runs (2 atoms): 4 s (6×6×6 k-mesh) and 7 s (16×16×16 k-mesh) on 4 vCPUs (AMD EPYC).", "Our DFT code, r²SCAN single point with band energies, 4 runs (2 atoms): from 4 s (9×9×9 k-mesh, bands at 3 k-points) to 6 s (9×9×9 k-mesh, bands at 132 k-points) on 4 vCPUs (AMD EPYC), summing to 20 s.", "Our DFT code, HSE06 single point with band energies, 4 runs (2 atoms, 7×7×7 k-mesh): from 13 s (bands at 2 k-points) to 34 s (bands at 6 k-points) on 16 vCPUs (AMD EPYC), summing to 84 s.", "Our DFT code, r²SCAN DFPT Γ-point phonons, permittivity and Born charges with their ground state (2 atoms, 9×9×9 k-mesh, 14×14×14 k-mesh for the density and further k-points of its own for the field's response): 19 s on 4 vCPUs (AMD EPYC).", "pydefect, finite-size charge corrections, 10 runs: 2 to 3 s each on 4 vCPUs (Intel Xeon), summing to 23 s.", "Its runs, timed or not, include those on the perfect crystal, and any on an element, but not those behind its hull of competing phases."]}}